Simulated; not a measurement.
{"material": "Au(111) on TaN-ended Ta₂N(10−11) (ε-Fe₂N structure)", "family": "metal films on conducting carbides and nitrides", "design": {"metal": "Au(111)", "substrate": "Ta2N(10-11):TaN"}, "interface": "Au(111) on TaN-ended Ta₂N(10−11) (ε-Fe₂N structure)", "metal_structure": "fcc", "model": "A clean film on a clean face, at 0 K. It is strained to a common cell with at least six of its atoms to a layer, and never to a smaller one or a multiple of that, even where the two lattices match, so it usually meets the face at many different sites. The work of adhesion is the work to part them, or twice the metal's surface energy if that is less. The contact angle follows from it by the Young–Dupré equation.", "method": "r²SCAN+rVV10 with PAW at 450 eV, in the DFT code. The learned potential PET-MAD searched for the face's reconstruction and the film's placing, and DFT relaxed the lowest that it found, with the ceramic's lower half held and the film's outer layers rigid. There is no dipole correction. Each material's crystal and surface energy, and an insulator's band edges, were calculated once beforehand, and aren't among this design's timed runs.", "check_against_measurements": {"summary": "The work of adhesion was compared with published wetting, mostly read at second hand (Samsonov 1980, Xiao 1996, Nicholas 1998, Frage 2002, and others). Nearly all is of liquid drops, whose works were divided by 0.78, the median ratio of the liquids' measured tensions to the calculated surface energies. Only six pairs on these crystals were scored, too few for a verdict. Changes between Ag, Cu, Co and Ni on TiN were 0.89 J/m² off, against 1.68 for predicting none. The one change of substrate was 2.7 J/m² off, against a single doubtful angle for Co on ZrN, so the least change is supported only for a change of metal. On TiN and TiC, Ag, Cu, Co and Sn came out 0.5 to 1.2 J/m² too high. Pairs that reacted in the laboratory or were disputed were left out, though some are allowed here, such as Co on TiC. The angle was not scored, and the height is unchecked. Those six are all on the rock salt structure. Two that were found later, Cu on Mo₂C and Ag on Ti₂SnC, were missed by 0.1 and 0.2 J/m². The second was calculated to wet fully, so its value is just twice silver's surface energy. The other structures are unchecked, as are films of Sb, Bi and compounds.", "properties": {"work of adhesion": {"bar": "missed, with an error in a change of 1.30 J/m² where at most 0.45 was allowed, on 4 independent changes where 8 were needed", "least_change_taken_as_resolved": "1.5 J/m²"}}}, "warnings": ["This face's ending names its highest atoms, or an ionic crystal's highest cation, which needn't make up its whole outer plane."], "work_of_adhesion_J_per_m2": 2.45, "work_to_part_J_per_m2": 2.46, "work_to_part_before_sides_relax_J_per_m2": 3.14, "work_to_part_by_PET_MAD_J_per_m2": 1.89, "given_back_as_sides_relax_J_per_m2": {"film": 0.28, "ceramic": 0.4}, "contact_angle_degrees": 0, "metal_surface_energy_J_per_m2": 1.22, "ceramic_surface_energy_mean_of_both_faces_J_per_m2": 3.28, "first_layer_above_highest_ceramic_atom_angstrom": 2.05, "first_layer_to_nearest_ceramic_atom": {"Au–Ta": {"least_angstrom": 2.64, "mean_angstrom": 2.88, "film_atoms": 10, "film_atoms_near_the_least": 7, "near_means_within_angstrom": 0.35}, "Au–N": {"least_angstrom": 2.58, "mean_angstrom": 3.08, "film_atoms": 10, "film_atoms_near_the_least": 1, "near_means_within_angstrom": 0.35}}, "in_the_top_angstrom_of_a_cell_of_the_bare_face": "2 N and 2 Ta", "area_angstrom2": 70.9, "film_principal_strains": [0.0375, -0.0611], "angle_as_laid_between_film_shortest_in_plane_bond_and_face_shortest_repeat_degrees": 13.0, "k_mesh": [4, 3, 1], "crystals": ["Ta₂N is indexed in P-31m, with a = 5.279 Å, c = 4.921 Å, as DFT relaxed it. It started from the Materials Project's entry mp-1079438, which PET-MAD relaxed first."], "structure_relaxed_by_PET_MAD": {"cell_angstrom": [[-5.286, 4.913, 0.0], [-9.147, -4.913, 0.0], [0.0, 0.0, 29.765]], "elements": ["Ta", "Ta", "Ta", "Ta", "Ta", "Ta", "N", "N", "Ta", "Ta", "N", "N", "Ta", "Ta", "N", "N", "Ta", "Ta", "Ta", "Ta", "Ta", "Ta", "Ta", "Ta", "N", "N", "Ta", "Ta", "N", "N", "Ta", "Ta", "N", "N", "Ta", "Ta", "Ta", "Ta", "Ta", "Ta", "Ta", "Ta", "N", "N", "Ta", "Ta", "N", "N", "Ta", "Ta", "N", "N", "Ta", "Ta", "Au", "Au", "Au", "Au", "Au", "Au", "Au", "Au", "Au", "Au", "Au", "Au", "Au", "Au", "Au", "Au", "Au", "Au", "Au", "Au", "Au", "Au", "Au", "Au", "Au", "Au", "Au", "Au", "Au", "Au", "Au", "Au", "Au", "Au", "Au", "Au", "Au", "Au", "Au", "Au"], "positions_angstrom": [[-9.356, -3.283, 5.5], [-7.426, 1.63, 5.5], [-2.83, 2.124, 5.998], [-10.046, 2.124, 5.998], [-5.138, 3.947, 6.497], [-7.069, -0.966, 6.497], [-12.227, -0.848, 6.634], [-5.01, -0.848, 6.634], [-10.133, -0.786, 6.986], [-2.916, -0.786, 6.986], [-8.636, -2.254, 7.172], [-6.705, 2.659, 7.172], [-5.253, 1.096, 7.468], [-7.184, -3.817, 7.468], [-3.11, 1.212, 7.834], [-10.327, 1.212, 7.834], [-10.11, -3.59, 8.128], [-8.179, 1.324, 8.128], [-12.45, -1.741, 8.697], [-5.233, -1.741, 8.697], [-8.184, -1.52, 9.16], [-6.253, 3.393, 9.16], [-3.309, 0.354, 9.782], [-10.526, 0.354, 9.782], [-1.171, 0.46, 10.05], [-8.388, 0.46, 10.05], [-6.245, 0.581, 10.331], [-8.175, -4.34, 10.322], [-11.975, -0.938, 10.635], [-4.749, -0.934, 10.642], [-10.525, -2.49, 10.95], [-8.587, 2.414, 10.965], [-8.384, -2.405, 11.181], [-6.462, 2.498, 11.214], [-4.33, 2.686, 11.447], [-6.245, -2.234, 11.427], [-8.556, -0.454, 12.015], [-1.34, -0.447, 11.996], [-11.539, -0.132, 12.592], [-4.341, -0.125, 12.611], [-8.541, -3.294, 13.198], [-6.623, 1.623, 13.265], [-4.474, 1.841, 13.448], [-6.359, -3.099, 13.383], [-2.339, 1.804, 13.664], [-9.523, 1.781, 13.71], [-0.845, 0.283, 13.894], [-8.06, 0.204, 13.957], [-4.627, 3.75, 14.311], [-6.531, -1.234, 14.313], [-11.664, -1.153, 14.403], [-4.415, -1.169, 14.378], [-9.672, -1.002, 14.752], [-2.405, -0.917, 14.72], [-7.367, 1.729, 16.282], [-10.364, 1.582, 16.461], [-12.079, -0.631, 16.97], [-11.555, 4.14, 17.012], [-13.328, 1.827, 16.038], [-5.766, 4.178, 16.868], [-14.353, 4.181, 17.3], [-16.217, 1.678, 16.594], [-8.722, 4.103, 17.216], [-9.856, 6.617, 16.666], [-6.068, 2.573, 19.353], [-8.986, 2.517, 19.453], [-10.655, 0.121, 19.437], [-10.125, 5.05, 19.451], [-11.874, 2.533, 19.334], [-13.518, 0.116, 19.309], [-12.949, 5.066, 19.504], [-14.747, 2.524, 19.454], [-7.211, 5.051, 19.418], [-17.624, 2.559, 19.344], [-4.577, 3.413, 21.898], [-7.464, 3.413, 21.898], [-9.151, 0.956, 21.898], [-8.664, 5.87, 21.898], [-10.35, 3.413, 21.898], [-12.038, 0.956, 21.898], [-11.55, 5.87, 21.898], [-13.237, 3.413, 21.898], [-14.924, 0.956, 21.898], [-16.124, 3.413, 21.898], [-7.626, 1.775, 24.265], [-10.513, 1.775, 24.265], [-12.2, -0.681, 24.265], [-11.713, 4.232, 24.265], [-13.4, 1.775, 24.265], [-5.939, 4.232, 24.265], [-14.599, 4.232, 24.265], [-16.286, 1.775, 24.265], [-8.826, 4.232, 24.265], [-10.026, 6.689, 24.265]]}, "structure_relaxed_by_DFT": {"cell_angstrom": [[-5.286, 4.913, 0.0], [-9.147, -4.913, 0.0], [0.0, 0.0, 29.765]], "elements": ["Ta", "Ta", "Ta", "Ta", "Ta", "Ta", "N", "N", "Ta", "Ta", "N", "N", "Ta", "Ta", "N", "N", "Ta", "Ta", "Ta", "Ta", "Ta", "Ta", "Ta", "Ta", "N", "N", "Ta", "Ta", "N", "N", "Ta", "Ta", "N", "N", "Ta", "Ta", "Ta", "Ta", "Ta", "Ta", "Ta", "Ta", "N", "N", "Ta", "Ta", "N", "N", "Ta", "Ta", "N", "N", "Ta", "Ta", "Au", "Au", "Au", "Au", "Au", "Au", "Au", "Au", "Au", "Au", "Au", "Au", "Au", "Au", "Au", "Au", "Au", "Au", "Au", "Au", "Au", "Au", "Au", "Au", "Au", "Au", "Au", "Au", "Au", "Au", "Au", "Au", "Au", "Au", "Au", "Au", "Au", "Au", "Au", "Au"], "positions_angstrom": [[-9.356, -3.283, 5.5], [-7.426, 1.63, 5.5], [-2.83, 2.124, 5.998], [-10.046, 2.124, 5.998], [-5.138, 3.947, 6.497], [-7.069, -0.966, 6.497], [-12.227, -0.848, 6.634], [-5.01, -0.848, 6.634], [-10.133, -0.786, 6.986], [-2.916, -0.786, 6.986], [-8.636, -2.254, 7.172], [-6.705, 2.659, 7.172], [-5.253, 1.096, 7.468], [-7.184, -3.817, 7.468], [-3.11, 1.212, 7.834], [-10.327, 1.212, 7.834], [-10.11, -3.59, 8.128], [-8.179, 1.324, 8.128], [-12.45, -1.741, 8.697], [-5.233, -1.741, 8.697], [-8.184, -1.52, 9.16], [-6.253, 3.393, 9.16], [-3.309, 0.354, 9.782], [-10.526, 0.354, 9.782], [-1.171, 0.46, 10.05], [-8.388, 0.46, 10.05], [-6.241, 0.574, 10.302], [-8.173, -4.344, 10.296], [-11.984, -0.962, 10.607], [-4.762, -0.954, 10.609], [-10.526, -2.496, 10.941], [-8.59, 2.413, 10.951], [-8.393, -2.417, 11.165], [-6.469, 2.486, 11.187], [-4.331, 2.658, 11.425], [-6.245, -2.262, 11.407], [-8.571, -0.469, 11.985], [-1.354, -0.462, 11.968], [-11.58, -0.164, 12.566], [-4.363, -0.157, 12.583], [-8.551, -3.306, 13.172], [-6.634, 1.622, 13.22], [-4.493, 1.799, 13.406], [-6.387, -3.131, 13.344], [-2.353, 1.788, 13.633], [-9.548, 1.77, 13.644], [-0.846, 0.264, 13.859], [-8.055, 0.218, 13.921], [-4.644, 3.714, 14.257], [-6.555, -1.248, 14.232], [-11.68, -1.179, 14.384], [-4.423, -1.21, 14.34], [-9.68, -1.02, 14.644], [-2.414, -0.975, 14.639], [-7.406, 1.764, 16.463], [-10.314, 1.654, 16.455], [-12.079, -0.536, 16.853], [-11.485, 4.199, 16.924], [-13.316, 1.843, 15.988], [-5.772, 4.215, 16.807], [-14.294, 4.227, 17.171], [-16.181, 1.774, 16.598], [-8.667, 4.225, 17.133], [-9.847, 6.666, 16.572], [-6.067, 2.576, 19.233], [-8.992, 2.509, 19.269], [-10.642, 0.109, 19.3], [-10.111, 5.052, 19.344], [-11.873, 2.528, 19.187], [-13.499, 0.111, 19.217], [-12.929, 5.064, 19.373], [-14.735, 2.535, 19.291], [-7.181, 5.061, 19.329], [-17.612, 2.557, 19.179], [-4.594, 3.391, 21.677], [-7.48, 3.391, 21.677], [-9.167, 0.935, 21.677], [-8.68, 5.848, 21.677], [-10.367, 3.391, 21.677], [-12.054, 0.935, 21.677], [-11.567, 5.848, 21.677], [-13.254, 3.391, 21.677], [-14.941, 0.935, 21.677], [-16.14, 3.391, 21.677], [-7.643, 1.754, 24.044], [-10.53, 1.754, 24.044], [-12.216, -0.703, 24.044], [-11.729, 4.21, 24.044], [-13.416, 1.754, 24.044], [-5.956, 4.21, 24.044], [-14.616, 4.21, 24.044], [-16.303, 1.754, 24.044], [-8.842, 4.21, 24.044], [-10.042, 6.667, 24.044]]}, "work_of_adhesion_is_capped": "The calculated work to part is larger than the metal's own work of cohesion, so the work of adhesion is the latter. The work to part is the interface's, and a margin of under about 0.1 J/m² doesn't settle which would break first.", "run_times": ["search of a film's placings with PET-MAD (94 atoms): 53 s on 16 vCPUs (AMD EPYC).", "r²SCAN+rVV10 relaxation of a slab, 5 runs (40 to 94 atoms): 35 to 623 s each on 16 vCPUs (AMD EPYC, Intel Xeon)."]}